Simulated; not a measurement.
{"formula": "Ni2CuGa", "space_group": "Pmmn", "property": "optical response and colour of a metal", "method": {"name": "r²SCAN", "program": "dft", "known_error": "In our tests on 21 metals, its reflectance near 633 nm missed the measured one by 4 percentage points in the median, but by 19 to 28 in copper, TiN and AuAl₂, and in an earlier test by 38 in VN."}, "notes": ["The spectrum is that of independent particles, without local fields or spin–orbit coupling. The free electrons' damping isn't calculated, but taken as 0.1 eV. The transitions between bands are smeared by 0.1 eV, and their lifetimes, which would smooth peaks and dips, are left out.", "A reflectance is a flat surface's at normal incidence, and the colour is that of its mirror reflection in daylight. They and ε are means over polarisations. The film is free-standing and has that mean ε, and the sunlight is AM1.5G. The sphere is far smaller than the wavelength, and a value for a range is a mean over photon energy.", "r²SCAN puts the filled d bands of Cu too high, so any transitions from them begin too low, in a true metal by some tenths of an eV.", "The lowest plasmon is taken as the first energy at which ε₁ rises through zero with an ε₂ under 2, or under 5 if that zero is sharp. The strongest peak of energy loss can lie far higher. Over 8 eV ε₁ often grazes zero, so the plasmon can be many eV wide, and another zero could have counted. Its energy hasn't been tested against measurement."], "caution": "The crystal's structure or ground state is in some doubt; see the notes after the results.", "structure": {"origin_choice": 2, "cell": {"a": 4.102, "b": 5.29, "c": 4.176}, "sites": [["Ni", "4e", 0.25, 0.5004, 0.2047], ["Cu", "2a", 0.25, 0.25, 0.7077], ["Ga", "2b", 0.25, 0.75, 0.7083]], "relaxed_in": "r²SCAN", "starting_structure": "a calculated one from the Alexandria database"}, "values": {"unscreened_plasma_energy_of_free_electrons_eV": 5.95, "least_unscreened_plasma_energy_over_polarisations_eV": 5.07, "polarisation_of_plasmon_and_onset": "along a", "lowest_plasmon_eV": 14.61, "interband_onset_eV": null, "reflectance_percent": {"450 nm": 48, "550 nm": 54, "633 nm": 59, "650 nm": 59}, "permittivity_at_633_nm": {"ε1": -6.0, "ε2": 15}, "interband_ε2": {"0.5 eV": 32, "0.75 eV": 21, "1 eV": 23, "1.25 eV": 22, "1.5 eV": 19, "2 eV": 14, "3 eV": 9.4, "5 eV": 6.9}, "plasmonic_quality_−ε1/ε2_at_633_nm": 0.4, "colour_CIELAB": {"L*": 79, "a*": 2, "b*": 6, "C*": 7}, "sunlight_absorbed_by_an_opaque_piece_percent": 37, "daylight_through_a_10_nm_film_percent": 32, "width_of_hyperbolic_range_eV": 0.0, "absorption_of_a_small_sphere_in_water_um2_per_um3": {"400 to 700 nm": 22, "700 to 1350 nm": 5.7}, "mean_interband_ε2_from_800_to_2500_nm": 22}, "ground_state": {"method": "r²SCAN", "program": "dft", "energy_above_hull_meV_per_atom": 15, "magnetic_order": "none"}, "notes_on_the_results": {"notes": ["The free electrons' plasma energy is 5.95 eV (6.5 along a, 5.1 along b and 6.2 along c). The plasmon is given for light polarised along a, where the crystal conducts best. That polarisation's ε₁ first rises through zero at 3.32 eV, but with an ε₂ of 7.6 that is too damped to count as a plasmon. The lowest zero that is sharp, or has little loss, is the plasmon at 14.61 eV.", "For light polarised along a, the ε₂ of the transitions between bands is already over 1 at 0.3 eV, the lowest energy that is looked at, so no onset is given. A clear window, in which it stays under 1 just above the plasmon, is looked for only where the plasmon lies under 5 eV.", "At 633 nm, depending on the polarisation, it reflects 60% along a, 54% along b and 61% along c, a contrast of 7 points.", "The absorption of a small sphere of it in water has no strong, clear peak between 0.5 and 5 eV, but rises to 56 μm² per μm³ by 5 eV. The sphere's plasmon needs ε₁ near −3.5 and a small ε₂.", "From 3.32 eV to 4.00 eV, ε₁ is negative for one polarisation and positive for another, and that is the widest of several such stretches. But to count as hyperbolic it has to be larger in size than ε₂ in both, and no such range is 0.05 eV wide. Within that stretch it comes nearest at 3.79 eV, where ε is 0.84 + 7.7i along a, 0.05 + 7.5i along b and −0.87 + 7.8i along c.", "The remaining notes are on the crystal's structure and ground state.", "The crystal lies 15 meV per atom above another structure of this formula, one from our own calculations in space group I4/mmm."]}, "run_times": {"this_property": ["r²SCAN single point with independent-particle optics (8 atoms, 640 k-points, 320-point k-mesh for the optics, 123 bands, k·p interpolation between the k-points): 1.9 min on 4 vCPUs (AMD EPYC)."]}}